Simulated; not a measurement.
{"series": "Ions by the loss of NH2 from As(NH2)X2, in the gas", "what_changes": "the ligand X", "about": "These values are gathered from the members' own records, and the series may have further members that aren't given here. A pair of members is compared in the methods that have both. The methods disagree on it if two put it in opposite orders, each by more than any stated margin, and it's otherwise too close to tell if one is within that margin. Signs are counted likewise. A percentage is null where the mean size is within the margin. Agreement between methods doesn't show that they're right.", "quantities": [{"quantity": "the threshold at 0 K of dissociative attachment, with the electron on what is lost, in eV", "methods_and_checks": ["A threshold is the least energy that an electron has to bring for the parts at rest, with no barrier or resonance calculated, and a negative one means that the step gives out energy. Single points in PySCF, in a triple-zeta basis with diffuse functions (quadruple zeta for CCSD(T)), on ωB97X-D3(BJ) structures, with a shared spin–orbit shift and, unless the value is vertical, zero-point energy. A member may never have been made. Each ion has the lowest form that any start reached. Other isomers weren't searched for, and may lie lower. Thresholds of attachment aren't checked against measurements."], "members": [{"member": "e⁻ + AsH2(NH2) → AsH2 + NH2⁻ (X = H)", "ωB97M-V": 2.02, "PBE0-D3(BJ)": 2.1, "r²SCAN-D4": 1.97, "B2GP-PLYP-D3(BJ)": 2.01, "CCSD(T)": 1.96}, {"member": "e⁻ + As(NH2)(NHtBu)2 → As(NHtBu)2 + NH2⁻ (X = NHtBu, tert-butylamido)", "ωB97M-V": 2.3, "PBE0-D3(BJ)": 2.31, "r²SCAN-D4": 2.2, "B2GP-PLYP-D3(BJ)": 2.26}, {"member": "e⁻ + As(NH2)(OtBu)2 → As(OtBu)2 + NH2⁻ (X = OtBu, tert-butoxo)", "ωB97M-V": 2.43, "PBE0-D3(BJ)": 2.45, "r²SCAN-D4": 2.37, "B2GP-PLYP-D3(BJ)": 2.39}], "agreement": {"margin": 0.05, "all methods": {"on_each_member's_sign": {"agree": 3, "disagree": 0}, "on_each_pair's_order": {"agree": 3, "disagree": 0}}, "PBE0-D3(BJ) against ωB97M-V": {"on_each_member's_sign": {"agree": 3, "disagree": 0}, "on_each_pair's_order": {"agree": 3, "disagree": 0}, "mean_difference": 0.0367, "mean_absolute_difference_as_percent_of_the_mean_size": 1.6, "mean_absolute_difference_in_changes_between_members_as_percent_of_their_mean_size": 17.1}, "r²SCAN-D4 against ωB97M-V": {"on_each_member's_sign": {"agree": 3, "disagree": 0}, "on_each_pair's_order": {"agree": 3, "disagree": 0}, "mean_difference": -0.07, "mean_absolute_difference_as_percent_of_the_mean_size": 3.1, "mean_absolute_difference_in_changes_between_members_as_percent_of_their_mean_size": 12.2}, "B2GP-PLYP-D3(BJ) against ωB97M-V": {"on_each_member's_sign": {"agree": 3, "disagree": 0}, "on_each_pair's_order": {"agree": 3, "disagree": 0}, "mean_difference": -0.03, "mean_absolute_difference_as_percent_of_the_mean_size": 1.3, "mean_absolute_difference_in_changes_between_members_as_percent_of_their_mean_size": 7.3}}}, {"quantity": "the threshold at 0 K of dissociative ionisation, in eV", "methods_and_checks": ["A threshold is the least energy that an electron has to bring for the parts at rest, with no barrier or resonance calculated, and a negative one means that the step gives out energy. Single points in PySCF, in a triple-zeta basis with diffuse functions (quadruple zeta for CCSD(T)), on ωB97X-D3(BJ) structures, with a shared spin–orbit shift and, unless the value is vertical, zero-point energy. A member may never have been made. Each ion has the lowest form that any start reached. Other isomers weren't searched for, and may lie lower. The check that follows covers only the members that are marked as within it. On 16 measured thresholds of dissociative ionisation (of halomethanes, three hydrides and three carbonyls), ωB97M-V is off by a mean of 0.25 eV (2.1%), which passes the limit of 3% that was set beforehand, as do its trends."], "members": [{"member": "e⁻ + AsH2(NH2) → AsH2⁺ + NH2 + 2 e⁻ (X = H)", "ωB97M-V": 12.0, "PBE0-D3(BJ)": 12.13, "r²SCAN-D4": 12.17, "B2GP-PLYP-D3(BJ)": 12.0, "CCSD(T)": 12.03}, {"member": "e⁻ + As(NH2)(NHtBu)2 → As(NHtBu)2⁺ + NH2 + 2 e⁻ (X = NHtBu, tert-butylamido)", "ωB97M-V": 8.52, "PBE0-D3(BJ)": 8.4, "r²SCAN-D4": 8.26, "B2GP-PLYP-D3(BJ)": 8.36}, {"member": "e⁻ + As(NH2)(OtBu)2 → As(OtBu)2⁺ + NH2 + 2 e⁻ (X = OtBu, tert-butoxo)", "ωB97M-V": 9.47, "PBE0-D3(BJ)": 9.4, "r²SCAN-D4": 9.24, "B2GP-PLYP-D3(BJ)": 9.31}], "agreement": {"margin": 0.05, "all methods": {"on_each_member's_sign": {"agree": 3, "disagree": 0}, "on_each_pair's_order": {"agree": 3, "disagree": 0}}, "PBE0-D3(BJ) against ωB97M-V": {"on_each_member's_sign": {"agree": 3, "disagree": 0}, "on_each_pair's_order": {"agree": 3, "disagree": 0}, "mean_difference": -0.02, "mean_absolute_difference_as_percent_of_the_mean_size": 1.1, "mean_absolute_difference_in_changes_between_members_as_percent_of_their_mean_size": 7.2}, "r²SCAN-D4 against ωB97M-V": {"on_each_member's_sign": {"agree": 3, "disagree": 0}, "on_each_pair's_order": {"agree": 3, "disagree": 0}, "mean_difference": -0.107, "mean_absolute_difference_as_percent_of_the_mean_size": 2.2, "mean_absolute_difference_in_changes_between_members_as_percent_of_their_mean_size": 12.4}, "B2GP-PLYP-D3(BJ) against ωB97M-V": {"on_each_member's_sign": {"agree": 3, "disagree": 0}, "on_each_pair's_order": {"agree": 3, "disagree": 0}, "mean_difference": -0.107, "mean_absolute_difference_as_percent_of_the_mean_size": 1.1, "mean_absolute_difference_in_changes_between_members_as_percent_of_their_mean_size": 4.6}}}, {"quantity": "the threshold at 0 K of dissociative attachment, with the electron on what remains, in eV", "methods_and_checks": ["A threshold is the least energy that an electron has to bring for the parts at rest, with no barrier or resonance calculated, and a negative one means that the step gives out energy. Single points in PySCF, in a triple-zeta basis with diffuse functions (quadruple zeta for CCSD(T)), on ωB97X-D3(BJ) structures, with a shared spin–orbit shift and, unless the value is vertical, zero-point energy. A member may never have been made. Each ion has the lowest form that any start reached. Other isomers weren't searched for, and may lie lower. Thresholds of attachment aren't checked against measurements."], "members": [{"member": "e⁻ + AsH2(NH2) → AsH2⁻ + NH2 (X = H)", "ωB97M-V": 1.5, "PBE0-D3(BJ)": 1.47, "r²SCAN-D4": 1.34, "B2GP-PLYP-D3(BJ)": 1.53, "CCSD(T)": 1.46}, {"member": "e⁻ + As(NH2)(NHtBu)2 → As(NHtBu)2⁻ + NH2 (X = NHtBu, tert-butylamido)", "ωB97M-V": 2.09, "PBE0-D3(BJ)": 2.08, "r²SCAN-D4": 1.95, "B2GP-PLYP-D3(BJ)": 2.1}, {"member": "e⁻ + As(NH2)(OtBu)2 → As(OtBu)2⁻ + NH2 (X = OtBu, tert-butoxo)", "ωB97M-V": 2.06, "PBE0-D3(BJ)": 2.05, "r²SCAN-D4": 1.96, "B2GP-PLYP-D3(BJ)": 2.09}], "agreement": {"margin": 0.05, "all methods": {"on_each_member's_sign": {"agree": 3, "disagree": 0}, "on_each_pair's_order": {"agree": 2, "disagree": 0, "too_close_to_tell": 1}}, "PBE0-D3(BJ) against ωB97M-V": {"on_each_member's_sign": {"agree": 3, "disagree": 0}, "on_each_pair's_order": {"agree": 2, "disagree": 0, "too_close_to_tell": 1}, "mean_difference": -0.0167, "mean_absolute_difference_as_percent_of_the_mean_size": 0.9, "mean_absolute_difference_in_changes_between_members_as_percent_of_their_mean_size": 3.4}, "r²SCAN-D4 against ωB97M-V": {"on_each_member's_sign": {"agree": 3, "disagree": 0}, "on_each_pair's_order": {"agree": 2, "disagree": 0, "too_close_to_tell": 1}, "mean_difference": -0.133, "mean_absolute_difference_as_percent_of_the_mean_size": 7.1, "mean_absolute_difference_in_changes_between_members_as_percent_of_their_mean_size": 10.2}, "B2GP-PLYP-D3(BJ) against ωB97M-V": {"on_each_member's_sign": {"agree": 3, "disagree": 0}, "on_each_pair's_order": {"agree": 2, "disagree": 0, "too_close_to_tell": 1}, "mean_difference": 0.0233, "mean_absolute_difference_as_percent_of_the_mean_size": 1.2, "mean_absolute_difference_in_changes_between_members_as_percent_of_their_mean_size": 3.4}}}]}